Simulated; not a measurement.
{"kind": "a ferroelectric domain wall's energy and its barrier to moving", "material": "ZnSe", "phase": "wurtzite (P6₃mc), whose non-polar parent has flat hexagonal layers. That phase is assumed, and needn't be the stable one, nor switch in practice", "condition": "a bulk crystal strained across its polar axis, by −3% in both directions, with c relaxed, as in a film", "wall": "180° wall on (11-20), the armchair inversion boundary", "method": "Plane-wave PAW DFT at 0 K, with no applied field and no zero-point energy, in our DFT code, whose builds are named with the runs below. The main method is r²SCAN+rVV10, on whose forces the structures were relaxed. The periodic cell has 60 sites and two walls, and is 29 Å long. Its first two vectors are the single domain's, and its third was free, under that domain's own stress, so that the energies are enthalpies. The two domains were joined at a plane and relaxed, from 3 starts. The learned potential PET-MAD then relaxed 15 shaken or shifted copies of one wall, and found no other low form that passed our tests. The step is a climbing elastic band of 7 images, on which one wall moves by 1.93 Å to its next like place, everywhere at once. PET-MAD relaxed 4 starting paths, and DFT 1 of them, with steps that the potential proposed. All that was done again in r²SCAN and PBEsol, each from its own relaxed crystal. The values in LDA and HSE06 are single points on the main method's structures, stretched to each one's own lattice, which tend to agree better than separate relaxations would. Our DFT code's energies are on a 3×3×1 k-mesh through Γ, where the relaxations had it shifted, at a cutoff of 450 eV (300 in HSE06). Its search for lower electronic states was on for each of those points, which were closed shells, without spin. A real wall moves far more easily, by small nuclei and with the help of heat.", "numerical_checks": "In a few early wurtzites and PbTiO₃, VASP's wall energies and barriers on the same structures lay within 3% of these. In 19 walls a search three times as wide changed no energy by over 0.1%, and lowered no barrier by over 3.4 mJ/m² (7%). In short cells of 17 wurtzites and PbTiO₃ the RPA's wall energies lay 3 to 14% over r²SCAN's, and its barriers within 9%. In AgI, CuI and CuBr its energies were 25 to 290% higher, and its barriers up to 41%. In nine fluorites its energies lay within 3%, but for the Pbca wall's, which were about 10 mJ/m² (35 to 71%) lower, and its barriers were up to 54% higher. In longer cells GaN's values moved by under 1%, and the energy and barrier of PbTiO₃'s 90° wall by 1.5 and 11%.", "series": ["The 180° wall on (11-20), the armchair inversion boundary, in bulk ZnSe that is strained across its polar axis, changing the biaxial strain"], "lab_check": "No measured barrier or binding energy was found, nor any directly measured wall energy, so those are unchecked. The main method met five of six marks on walls' structure and gap, which were set beforehand. At GaN's (10-10) wall one domain's Ga layers lie 7.5 pm along c from the other's N layers, against a measured 8 ± 1 (7% less), and the wall expands by 4.7 pm, against 0 ± 4, which is the miss (1.7% of the planes' spacing; Labat et al., doi:10.1021/acsnano.5b03857). That plane is lower than (11-20), as is seen. The gap there is unchanged within 0.4%, where luminescence suggests a fall of 0.55% (arXiv:1607.04036). That met its mark only barely, so small changes of a gap shouldn't be trusted. In GaN with 31% Sc, the steps between facing columns are 2% larger for the metals, and 15% smaller for N, than those imaged in a film that its authors modelled at that share (arXiv:2312.08645).", "wall_energy_mJ_per_m2": {"r²SCAN+rVV10": 225.1, "r²SCAN": 202.7, "PBEsol": 201.3, "LDA": 228.8, "HSE06": 184.9}, "barrier_to_one_step_mJ_per_m2": {"r²SCAN+rVV10": 149.5, "r²SCAN": 147.3, "PBEsol": 154.6, "LDA": 167.3, "HSE06": 145.4}, "agreement": "The methods agree on the sign of the wall's energy, and span 19% of the largest value. The methods agree on the sign of the barrier, and span 13% of the largest value.", "frame": "The wall lies in the xy plane, with the domain A above it and B below, and a step moves it upwards, so that B grows. From the non-polar parent, A's cations are shifted against its anions towards +x, and B's towards −x, and at a 90° wall both towards +z as well. A row is a line of atoms along x.", "in_r²SCAN+rVV10": {"single_domain": {"lattice_Å": {"a": 3.862, "c": 6.669}, "tensile_stress_GPa": {"a": -4.5, "c": 0.0}, "change_of_polarisation_as_the_wall_passes_by_Berry_phases_µC_per_cm2": 126.1}, "expansion_across_the_wall_pm": 10, "offset_of_A's_cation_lattice_from_B's_along_x_and_y_pm": [123, 0], "rows_across_the_wall": {"columns": "element, height above the wall (Å), shift along x (Å) from the middle of its three anions in the basal plane and the two along c", "rows": ["Zn -6.8 -0.902", "Zn -6.8 -0.902", "Zn -4.8 -0.908", "Zn -4.8 -0.908", "Zn -2.9 -0.907", "Zn -2.9 -0.907", "Zn -1.0 -0.789", "Zn -1.0 -0.789", "Zn 1.0 0.789", "Zn 1.0 0.789", "Zn 2.9 0.907", "Zn 2.9 0.907", "Zn 4.8 0.908", "Zn 4.8 0.908", "Zn 6.8 0.903", "Zn 6.8 0.903"]}, "bonds_and_charges": {"about": "An ion's neighbours are the counter-ions within 1.27 times the mean of its three shortest bonds.", "in_a_domain": {"Zn": {"ions_by_number_of_neighbours": {"4": 2}, "shortest_mean_longest_bond_Å": [2.406, 2.412, 2.43], "least_and_most_Bader_charge": [0.83, 0.83]}, "Se": {"least_and_most_Bader_charge": [-0.83, -0.83]}}, "within_2.9_Å_of_the_wall": {"Zn": {"ions_by_number_of_neighbours": {"4": 8}, "shortest_mean_longest_bond_Å": [2.373, 2.406, 2.445], "least_and_most_Bader_charge": [0.83, 0.84]}, "Se": {"least_and_most_Bader_charge": [-0.84, -0.83]}}, "the_same_at_the_top_of_the_step": {"Zn": {"ions_by_number_of_neighbours": {"3": 1, "4": 5}, "shortest_mean_longest_bond_Å": [2.348, 2.398, 2.482], "least_and_most_Bader_charge": [0.83, 0.84]}, "Se": {"least_and_most_Bader_charge": [-0.9, -0.82]}}}, "step": {"wall's_area_in_the_cell_Å2": 44.6, "images'_energies_meV": [0, 77, 313, 415, 268, 415, 316, 87, 0], "share_of_the_step's_dipole_by_formal_charges": [0.0, 0.04, 0.17, 0.3, 0.5, 0.7, 0.83, 0.95, 1.0], "furthest_move": "Zn, by 1.24 Å", "order": "The cell's 2 moving rows go one after another.", "field_that_would_tilt_every_image_below_the_start_to_first_order_MV_per_cm": 27.0}}, "in_r²SCAN": {"lattice_Å": {"a": 3.88, "c": 6.691}, "tensile_stress_GPa": {"a": -4.4, "c": 0.0}, "change_of_polarisation_as_the_wall_passes_by_Berry_phases_µC_per_cm2": 124.2}, "in_PBEsol": {"lattice_Å": {"a": 3.857, "c": 6.658}, "tensile_stress_GPa": {"a": -4.3, "c": 0.0}, "change_of_polarisation_as_the_wall_passes_by_Berry_phases_µC_per_cm2": 125.8}, "band_edges": {"about": "On the k-mesh, with the potentials lined up in the middles of the domains.", "r²SCAN+rVV10": {"gap_of_a_single_domain_eV": 1.891, "gap_of_the_cell_with_walls_eV": 1.963, "shifts_of_its_valence_and_conduction_edges_eV": [0.0, 0.07]}, "HSE06": {"gap_of_a_single_domain_eV": 2.362, "gap_of_the_cell_with_walls_eV": 2.438, "shifts_of_its_valence_and_conduction_edges_eV": [-0.01, 0.07]}}, "structure_in_r²SCAN+rVV10": {"about": "The atoms within 5.5 Å of the plane where the domains were joined, in Å.", "cell": [[6.669, 0.0, 0.0], [0.0, 6.689, 0.0], [0.0, 3.343, 29.158]], "atoms": ["Zn -0.551 2.129 -4.876", "Zn 2.783 4.338 -4.876", "Se 0.354 4.358 -4.866", "Se 3.689 2.110 -4.866", "Zn -0.548 5.489 -2.938", "Zn 2.786 0.978 -2.938", "Se 0.367 1.014 -2.951", "Se 3.701 5.454 -2.951", "Zn -0.554 2.173 -1.079", "Zn 2.780 4.294 -1.079", "Se 0.338 4.371 -1.018", "Se 3.672 2.096 -1.017", "Zn 0.689 5.517 1.090", "Zn 4.023 0.950 1.090", "Se -0.203 1.026 1.027", "Se 3.131 5.441 1.027", "Zn 0.683 2.145 2.947", "Zn 4.018 4.323 2.947", "Se -0.232 4.358 2.962", "Se 3.103 2.109 2.962", "Zn 0.686 5.472 4.889", "Zn 4.020 0.994 4.889", "Se -0.220 1.012 4.874", "Se 3.115 5.455 4.874"]}, "run_times": ["r²SCAN+rVV10 relaxation of the unit cell in our DFT code, with starts or steps proposed by the learned potential PET-MAD, and its Berry phases, 2 runs (4 atoms): 87 to 104 s each on 8 vCPUs (Intel Xeon).", "r²SCAN+rVV10 relaxations and elastic bands of a clean wall in our DFT code, with starts or steps proposed by the learned potential PET-MAD (60 atoms): 596 s on 16 vCPUs (AMD EPYC).", "r²SCAN+rVV10 single points in our DFT code, with a search for lower electronic states (60 atoms): 60 s on 16 vCPUs (AMD EPYC).", "LDA relaxation of the unit cell in our DFT code, with starts or steps proposed by the learned potential PET-MAD, and its Berry phases, 2 runs (4 atoms): 61 to 85 s each on 8 vCPUs (AMD EPYC, Intel Xeon).", "LDA single points in our DFT code, with a search for lower electronic states (60 atoms): 129 s on 16 vCPUs (Intel Xeon).", "HSE06 relaxation of the unit cell in our DFT code, with starts or steps proposed by the learned potential PET-MAD, 2 runs (4 atoms): 22 to 32 s each on 8 vCPUs (AMD EPYC).", "HSE06 single points in our DFT code, with a search for lower electronic states (60 atoms): 1,457 s on 16 vCPUs (Intel Xeon Platinum 8488C).", "r²SCAN relaxation of the unit cell in our DFT code, with starts or steps proposed by the learned potential PET-MAD, and its Berry phases, 2 runs (4 atoms): 35 to 39 s each on 8 vCPUs (AMD EPYC).", "r²SCAN relaxations and elastic bands of a clean wall in our DFT code, with starts or steps proposed by the learned potential PET-MAD (60 atoms): 673 s on 16 vCPUs (AMD EPYC).", "r²SCAN single points in our DFT code, with a search for lower electronic states (60 atoms): 102 s on 16 vCPUs (AMD EPYC).", "PBEsol relaxation of the unit cell in our DFT code, with starts or steps proposed by the learned potential PET-MAD, and its Berry phases, 2 runs (4 atoms): 28 to 63 s each on 8 vCPUs (AMD EPYC, Intel Xeon).", "PBEsol relaxations and elastic bands of a clean wall in our DFT code, with starts or steps proposed by the learned potential PET-MAD (60 atoms): 1,295 s on 16 vCPUs (Intel Xeon).", "PBEsol single points in our DFT code, with a search for lower electronic states (60 atoms): 37 s on 16 vCPUs (AMD EPYC)."]}